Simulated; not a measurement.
{"formula": "LaYPt4In2", "space_group": "P-6m2", "property": "relaxed structure and formation energy", "method": {"name": "r²SCAN", "program": "our DFT code", "known_error": "On alloys and other crystals with few anions or none in our tests, it missed measured formation enthalpies by 0.05 eV per atom and volumes by 1.5% on average. Its competing phases and elements may have used any of our builds. Put on one zero, their energies agreed within 0.13 meV per atom in nine of ten, but about one magnetic run in fifty ended in another state."}, "notes": ["A learned potential took the relaxation's first steps, and DFT finished it. No distortion of lower symmetry was looked for, except any that an order of spins or orbitals brings, so the crystal may be unstable against one.", "The values with spin–orbit coupling rest on a further run, with no atom moved. All the others leave it out. In our tests on six compounds, our DFT code and VASP differed by 0.01 eV per atom on average in the coupling's effect on the formation energy.", "The hull is built from a list of measured and predicted phases of these elements, in the same method. Most of those were relaxed by a learned potential and then loosely by DFT, which in a few left the potential's cell as it was.", "In our tests the cohesive energies of 22 transition metals missed by 0.4 eV per atom on average, and a compound carries its elements' errors in proportion.", "The states at the Fermi level are averaged over about 0.1 eV.", "A label such as Pt1 counts that element's sites, in the structure's order.", "Our list of phases has no other structure of this formula, so none was compared."], "structure": {"cell": {"a": 4.591, "c": 9.252}, "sites": [["La", "1a", 0, 0, 0], ["Y", "1d", "1/3", "2/3", 0.5], ["Pt", "2g", 0, 0, 0.345], ["Pt", "2h", "1/3", "2/3", 0.1744], ["In", "2i", "2/3", "1/3", 0.2588]], "relaxed_in": "r²SCAN", "before_relaxation": {"source": "a calculated one from the Open Quantum Materials Database", "space_group": "P-6m2", "cell": {"a": 4.627, "c": 9.27}, "sites": [["La", "1a", 0, 0, 0], ["Y", "1d", "1/3", "2/3", 0.5], ["Pt", "2g", 0, 0, 0.3455], ["Pt", "2h", "1/3", "2/3", 0.1691], ["In", "2i", "2/3", "1/3", 0.2565]]}}, "values": {"formation_energy_eV_per_atom": -1.041, "energy_above_hull_meV_per_atom": 10, "cohesive_energy_eV_per_atom": 5.49, "band_gap_eV": 0.0, "states_at_fermi_level_per_eV_per_atom": 0.49, "unenhanced_sommerfeld_coefficient_mJ_per_K2_per_mol_of_atoms": 1.15, "density_g_per_cm3": 12.17, "volume_Å3_per_atom": 21.11, "magnetic_order": "none", "formation_energy_with_spin_orbit_eV_per_atom": -1.005, "band_gap_with_spin_orbit_eV": 0.0, "states_at_fermi_level_with_spin_orbit_per_eV_per_atom": 0.47, "dimensions_of_bonding": 3, "is_polar": false, "nearest_neighbours_Å": {"Pt–In": 2.76, "Y–Pt": 3.01, "La–Pt": 3.1}, "neighbours": {"La": "8 Pt (6 at 3.10 and 2 at 3.19 Å) and 6 In at 3.57 Å", "Y": "8 Pt at 3.01 Å and 6 In at 3.46 Å", "Pt1": "3 In at 2.77 Å, 4 Pt (1 at 2.87 and 3 at 3.08 Å), 3 Y at 3.01 Å and 1 La at 3.19 Å", "Pt2": "3 In at 2.76 Å, 1 Y at 3.01 Å, 4 Pt (3 at 3.08 and 1 at 3.23 Å) and 3 La at 3.10 Å", "In": "6 Pt (3 at 2.76 and 3 at 2.77 Å), 3 Y at 3.46 Å and 3 La at 3.57 Å"}, "lowest_mixture_of_other_formulas": [{"formula": "YPt2In", "space_group": "P6_3/mmc", "share_of_atoms": 0.5, "formation_energy_eV_per_atom": -1.073, "structure_is_from": "the Materials Project"}, {"formula": "LaPt2In2", "space_group": "P2_1/m", "share_of_atoms": 0.234, "formation_energy_eV_per_atom": -0.937, "structure_is_by_analogy": true}, {"formula": "La7Pt16", "space_group": "I-42m", "share_of_atoms": 0.18, "formation_energy_eV_per_atom": -1.148, "structure_is_by_analogy": true}, {"formula": "La3Pt4In4", "space_group": "Immm", "share_of_atoms": 0.086, "formation_energy_eV_per_atom": -1.033, "structure_is_from": "Alexandria"}], "energy_above_that_mixture_meV_per_atom": 10}, "notes_on_the_results": {"notes": ["The formation energy is relative to double hcp La, hcp Y (ferromagnetic in r²SCAN, unlike the real metal; the moments lower that metal by about 40 meV per Y atom), fcc Pt and tetragonal In.", "No lower state came from starting with parallel spins."]}, "run_times": {"relaxation_and_ground_state": ["The learned potential PET-MAD, first guess at the structure, which DFT may not use (8 atoms): 12 s on 4 vCPUs (Intel Xeon).", "Our DFT code, r²SCAN single point, 5 runs (8 atoms): from 11 s (256 k-points, light settings) to 23 s (256 k-points, spin-polarised, light settings) on 4 vCPUs (AMD EPYC), summing to 87 s.", "Our DFT code, r²SCAN relaxation (8 atoms, 256 k-points, 5 steps): 28 s on 4 vCPUs (AMD EPYC).", "Our DFT code, r²SCAN single point with band energies (8 atoms, 405 k-points, bands at 114 k-points): 27 s on 4 vCPUs (AMD EPYC).", "Our DFT code, r²SCAN single point with density of states (8 atoms, 196 k-points, 1,568-point k-mesh for the density of states): 27 s on 4 vCPUs (AMD EPYC).", "Our DFT code, r²SCAN+SOC single point with density of states (8 atoms, 196 k-points, 1,568-point k-mesh for the density of states): 29 s on 16 vCPUs (AMD EPYC).", "Together these used 20 vCPU-minutes."]}}